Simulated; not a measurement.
{"material": "amorphous Ga₀.₆Al₀.₄O₁.₅ on InP", "family": "amorphous insulators on silicon, germanium and other cubic channels", "design": {"channel": "InP", "host": "Ga", "guest": "Al", "share": 0.4, "nitrogen": 0}, "what": "one periodic stack of amorphous Ga₀.₆Al₀.₄O₁.₅ and InP(001), with two interfaces", "formula": "Al27Ga41In48O114P40", "method": "A stack is periodic, with two abrupt interfaces on InP(001), and has no native oxide, interlayer, hydrogen or fixed charge. Both of the channel's faces end in In. The insulator has just enough extra anions to take the electrons of the faces' cut bonds. The insulator was melted and quenched between the faces by the learned potential PET-MAD, with every mass set to 25 u, under restraints that keep the channel whole, its back bonds free of anions, the anions apart and the film unpolarised. Then r²SCAN relaxed it for up to about eight steps at one k-point, with the channel's inner planes held, and lined up the two sides by the potentials at their atoms. The insulator's edges are medians over 6 cells of the glass alone, which PET-MAD quenched and r²SCAN relaxed. They are from PBE0 with 1/ε∞ of exact exchange, in one snapshot of PET-MAD's zero-point and 300 K vibrations. The channel's edges are HSE06's at r²SCAN's lattice, with the valence edge raised as spin–orbit coupling raises r²SCAN's. The code is our DFT code, but for the channel's lattice and spin–orbit shift and the glass's ε∞, which are VASP's.", "check_against_measurements": {"summary": "This method failed its check, against internal photoemission from one group on 12 channels and photoemission from seven groups on silicon. Between channels, a change in the insulator's conduction edge over the channel's valence edge was 0.68 eV off (root mean square), where 0.5 was allowed and predicting no change gives 0.70. A change of insulator was 0.69 eV off for electrons, against 0.64, and 0.87 for holes, against 0.92. Without silica, both were about twice as far off as predicting no change. Against internal photoemission, the conduction edges of insulators other than silica lay 0.5 eV too low on silicon, on average, and 0.5 eV too high on germanium. Barriers for holes were 0.7 eV too high on average, and Al₂O₃'s and HfO₂'s on silicon 0.9 to 2.3 eV too high. Nine of the alloy channels weren't compared, SiGe among them. The channel's gap, which the barrier for electrons subtracts, is unchecked, as are the density, the permittivity and the bonds.", "properties": {}}, "caveats": ["The potential feels no long-range field, and it sets where the ions near the interface end up, and so the interface's dipole. Melting eight pairs again in r²SCAN moved their mean barriers by up to 0.7 eV, and the standard errors leave that out.", "A stack has a gap if r²SCAN gives it over 0.3 eV at its one k-point. The others are averaged in, and the mean is unsound if they are the majority.", "By our own rule, a cell is partly crystallised if its cations' strongest Bragg peak is over half a perfect crystal's. Glassy ones have 0.15 to 0.4 of it, and some lie between.", "The hybrid's gaps of these glasses can miss those of real films by about 2 eV either way. Silica's is 9.9 eV against a measured 8.9 (Afanas'ev and Stesmans, 2000)."], "this_stack": {"electron_barrier_ev": 1.039, "hole_barrier_ev": 3.016, "r2scan_gap_at_one_k_point_ev": 1.675}, "mean_of_all_stacks": {"electron_barrier_ev": 1.161, "hole_barrier_ev": 2.893, "percent_with_a_gap": 100.0}, "partly_crystallised": false, "strongest_bragg_peak_of_the_cations": 0.162, "mean_atom_of_the_channel_faces": {"bonds_to_insulator_anions": 2.375, "bonds_to_insulator_cations": 0.562, "bonds_along_the_face": 0.0, "share_with_under_four_bonds": 0.0}, "largest_force_left_ev_angstrom": 0.08, "quench_ps": 14.1, "structure_from_learned_potential": {"lattice_angstrom": [[11.81, 0.0, 0.0], [0.0, 11.81, 0.0], [0.0, 0.0, 32.464]], "sites_fractional": [["In", 0.9766, 0.9793, 0.4446], ["In", 0.2623, 0.2487, 0.4608], ["In", 0.9942, 0.4901, 0.4596], ["In", 0.2341, 0.7481, 0.4606], ["In", 0.5257, 0.009, 0.4548], ["In", 0.7382, 0.2529, 0.4683], ["In", 0.4837, 0.4961, 0.4441], ["In", 0.7459, 0.7545, 0.4539], ["P", 0.1232, 0.3642, 0.4127], ["P", 0.3809, 0.1232, 0.4124], ["P", 0.1294, 0.8726, 0.4084], ["P", 0.3633, 0.6383, 0.4082], ["P", 0.6296, 0.3707, 0.4116], ["P", 0.8653, 0.1361, 0.4122], ["P", 0.6268, 0.8736, 0.4062], ["P", 0.8719, 0.6195, 0.4127], ["In", 0.9988, 0.2487, 0.3652], ["In", 0.2543, 0.0033, 0.3648], ["In", 0.9969, 0.7439, 0.365], ["In", 0.2438, 0.4954, 0.3659], ["In", 0.4999, 0.2504, 0.365], ["In", 0.7529, 0.004, 0.364], ["In", 0.498, 0.7509, 0.3631], ["In", 0.7502, 0.4989, 0.365], ["P", 0.125, 0.125, 0.3183], ["P", 0.375, 0.375, 0.3183], ["P", 0.125, 0.625, 0.3183], ["P", 0.375, 0.875, 0.3183], ["P", 0.625, 0.125, 0.3183], ["P", 0.875, 0.375, 0.3183], ["P", 0.625, 0.625, 0.3183], ["P", 0.875, 0.875, 0.3183], ["In", 0.0, 0.0, 0.2728], ["In", 0.25, 0.25, 0.2728], ["In", 0.0, 0.5, 0.2728], ["In", 0.25, 0.75, 0.2728], ["In", 0.5, 0.0, 0.2728], ["In", 0.75, 0.25, 0.2728], ["In", 0.5, 0.5, 0.2728], ["In", 0.75, 0.75, 0.2728], ["P", 0.125, 0.375, 0.2274], ["P", 0.375, 0.125, 0.2274], ["P", 0.125, 0.875, 0.2274], ["P", 0.375, 0.625, 0.2274], ["P", 0.625, 0.375, 0.2274], ["P", 0.875, 0.125, 0.2274], ["P", 0.625, 0.875, 0.2274], ["P", 0.875, 0.625, 0.2274], ["In", 0.0, 0.25, 0.1819], ["In", 0.25, 0.0, 0.1819], ["In", 0.0, 0.75, 0.1819], ["In", 0.25, 0.5, 0.1819], ["In", 0.5, 0.25, 0.1819], ["In", 0.75, 0.0, 0.1819], ["In", 0.5, 0.75, 0.1819], ["In", 0.75, 0.5, 0.1819], ["P", 0.125, 0.125, 0.1364], ["P", 0.375, 0.375, 0.1364], ["P", 0.125, 0.625, 0.1364], ["P", 0.375, 0.875, 0.1364], ["P", 0.625, 0.125, 0.1364], ["P", 0.875, 0.375, 0.1364], ["P", 0.625, 0.625, 0.1364], ["P", 0.875, 0.875, 0.1364], ["In", 0.0056, 0.9916, 0.0916], ["In", 0.2547, 0.2452, 0.092], ["In", 0.9912, 0.5133, 0.0926], ["In", 0.2535, 0.7532, 0.0888], ["In", 0.4987, 0.0011, 0.0891], ["In", 0.7418, 0.2586, 0.0933], ["In", 0.497, 0.5069, 0.0907], ["In", 0.7487, 0.7567, 0.086], ["P", 0.1415, 0.3988, 0.0539], ["P", 0.3628, 0.1148, 0.0435], ["P", 0.1257, 0.8742, 0.0422], ["P", 0.3979, 0.6476, 0.0444], ["P", 0.6241, 0.3842, 0.0471], ["P", 0.8751, 0.1278, 0.0544], ["P", 0.6305, 0.8951, 0.0382], ["P", 0.8815, 0.6296, 0.0387], ["In", 0.9925, 0.2817, 0.0248], ["In", 0.2482, 0.9845, 0.9879], ["In", 0.0349, 0.729, 0.9908], ["In", 0.2709, 0.5112, 0.0056], ["In", 0.4883, 0.2547, 0.0077], ["In", 0.7386, 0.0585, 0.9998], ["In", 0.5172, 0.7697, 0.9859], ["In", 0.7576, 0.4925, 0.9975], ["O", 0.84, 0.1143, 0.948], ["Ga", 0.0468, 0.9309, 0.6339], ["O", 0.8414, 0.3904, 0.7527], ["O", 0.6578, 0.5192, 0.5595], ["O", 0.1337, 0.2143, 0.6584], ["O", 0.6648, 0.1414, 0.6054], ["Ga", 0.0152, 0.3069, 0.6285], ["O", 0.9733, 0.3973, 0.6711], ["O", 0.09, 0.941, 0.8136], ["O", 0.2215, 0.0926, 0.9408], ["Ga", 0.1117, 0.2114, 0.7132], ["O", 0.9591, 0.5707, 0.7106], ["O", 0.043, 0.7233, 0.7657], ["Al", 0.0905, 0.4922, 0.7012], ["Al", 0.2324, 0.9432, 0.7068], ["Ga", 0.3375, 0.996, 0.6257], ["O", 0.5321, 0.5698, 0.7679], ["Ga", 0.1323, 0.0515, 0.5358], ["Ga", 0.1563, 0.225, 0.9348], ["Ga", 0.7605, 0.0247, 0.781], ["O", 0.1404, 0.8471, 0.9462], ["O", 0.1963, 0.7943, 0.7071], ["Al", 0.4474, 0.7912, 0.8841], ["Al", 0.2587, 0.7559, 0.9435], ["O", 0.8677, 0.569, 0.5399], ["Ga", 0.3302, 0.7526, 0.57], ["Ga", 0.4393, 0.4285, 0.6571], ["O", 0.8574, 0.1254, 0.8587], ["Ga", 0.8122, 0.4114, 0.5389], ["Al", 0.9529, 0.0296, 0.7268], ["O", 0.879, 0.8123, 0.5666], ["Ga", 0.3763, 0.3678, 0.9369], ["O", 0.2187, 0.3768, 0.9486], ["Ga", 0.1782, 0.0481, 0.7831], ["Al", 0.5988, 0.516, 0.7215], ["Al", 0.4935, 0.6165, 0.8172], ["O", 0.7383, 0.5198, 0.933], ["Ga", 0.8888, 0.9189, 0.528], ["O", 0.5814, 0.5564, 0.8568], ["O", 0.333, 0.9114, 0.5752], ["Ga", 0.3577, 0.8186, 0.7892], ["O", 0.3947, 0.2767, 0.6722], ["Al", 0.9396, 0.1193, 0.5736], ["Al", 0.9579, 0.5352, 0.5811], ["O", 0.6821, 0.7205, 0.964], ["O", 0.2974, 0.9473, 0.7646], ["O", 0.6988, 0.2955, 0.5353], ["O", 0.1229, 0.3661, 0.7297], ["Al", 0.887, 0.2565, 0.9484], ["Al", 0.8534, 0.0373, 0.9026], ["O", 0.5552, 0.4602, 0.6236], ["O", 0.3415, 0.036, 0.6865], ["O", 0.7134, 0.5252, 0.6844], ["Ga", 0.9374, 0.6617, 0.6614], ["Ga", 0.8857, 0.2406, 0.7682], ["Ga", 0.6598, 0.0862, 0.5464], ["O", 0.7324, 0.7172, 0.8807], ["O", 0.4326, 0.2246, 0.9417], ["O", 0.0932, 0.4509, 0.5113], ["Ga", 0.4331, 0.1503, 0.7034], ["O", 0.6548, 0.1008, 0.4875], ["O", 0.3572, 0.708, 0.7499], ["O", 0.1909, 0.6367, 0.9676], ["O", 0.2278, 0.1893, 0.7538], ["Al", 0.0545, 0.7964, 0.8145], ["O", 0.9489, 0.3857, 0.5743], ["O", 0.6876, 0.6923, 0.6062], ["O", 0.9416, 0.9708, 0.6734], ["O", 0.9506, 0.3201, 0.8135], ["Al", 0.6507, 0.2263, 0.7235], ["Al", 0.1585, 0.5882, 0.5258], ["O", 0.6166, 0.3271, 0.9022], ["O", 0.2976, 0.4368, 0.6372], ["Ga", 0.7606, 0.2463, 0.63], ["O", 0.0405, 0.1869, 0.5414], ["O", 0.3561, 0.8414, 0.9708], ["O", 0.0425, 0.0123, 0.5865], ["Ga", 0.4616, 0.9416, 0.5414], ["O", 0.1087, 0.0162, 0.729], ["Ga", 0.8263, 0.4463, 0.8067], ["O", 0.3489, 0.5771, 0.8242], ["O", 0.0266, 0.233, 0.9644], ["Al", 0.5709, 0.1991, 0.9242], ["O", 0.1221, 0.5728, 0.6557], ["Al", 0.6975, 0.5345, 0.6231], ["O", 0.268, 0.0834, 0.5149], ["Al", 0.2341, 0.3396, 0.7639], ["O", 0.032, 0.7741, 0.64], ["O", 0.7432, 0.3858, 0.6073], ["Ga", 0.7767, 0.7939, 0.9286], ["Ga", 0.0383, 0.8392, 0.9035], ["O", 0.8044, 0.6089, 0.7846], ["Al", 0.5604, 0.4055, 0.8613], ["O", 0.4109, 0.4331, 0.8895], ["O", 0.3029, 0.7486, 0.8911], ["O", 0.5003, 0.1897, 0.7523], ["O", 0.2785, 0.6794, 0.6168], ["Ga", 0.5639, 0.6325, 0.5371], ["Al", 0.8605, 0.4746, 0.9048], ["O", 0.0879, 0.7354, 0.8653], ["O", 0.8673, 0.5758, 0.6227], ["O", 0.7035, 0.3616, 0.8304], ["O", 0.1052, 0.6335, 0.4761], ["Ga", 0.9024, 0.6772, 0.7475], ["Al", 0.211, 0.5325, 0.6071], ["O", 0.8664, 0.5309, 0.8544], ["O", 0.502, 0.9234, 0.8903], ["O", 0.6402, 0.1273, 0.8832], ["Al", 0.3714, 0.5603, 0.7396], ["O", 0.4921, 0.939, 0.6313], ["O", 0.2559, 0.2936, 0.527], ["Ga", 0.3612, 0.183, 0.5498], ["O", 0.9832, 0.9766, 0.8862], ["Ga", 0.6295, 0.9747, 0.8678], ["Ga", 0.5964, 0.3754, 0.5728], ["Al", 0.1925, 0.702, 0.7506], ["Ga", 0.8329, 0.4187, 0.6966], ["O", 0.6049, 0.3715, 0.736], ["O", 0.8494, 0.3238, 0.9027], ["O", 0.4717, 0.5462, 0.5062], ["Ga", 0.1167, 0.4564, 0.9127], ["O", 0.6835, 0.7113, 0.5125], ["O", 0.1008, 0.3059, 0.8886], ["O", 0.9185, 0.0605, 0.7851], ["O", 0.8499, 0.7524, 0.6988], ["O", 0.4161, 0.4185, 0.9882], ["Ga", 0.7468, 0.2468, 0.867], ["O", 0.7378, 0.1765, 0.7651], ["Ga", 0.6113, 0.0347, 0.6429], ["O", 0.8599, 0.3797, 0.4852], ["O", 0.4653, 0.5378, 0.6963], ["Ga", 0.8254, 0.6804, 0.837], ["O", 0.808, 0.9655, 0.7305], ["O", 0.4522, 0.3265, 0.5599], ["Al", 0.0857, 0.2875, 0.8356], ["O", 0.3586, 0.4099, 0.7519], ["O", 0.984, 0.5053, 0.9318], ["O", 0.1043, 0.1435, 0.8248], ["O", 0.9057, 0.8025, 0.8234], ["O", 0.705, 0.9084, 0.6478], ["Ga", 0.7852, 0.6958, 0.5572], ["O", 0.7466, 0.9364, 0.9087], ["O", 0.8483, 0.8838, 0.4749], ["O", 0.2006, 0.9278, 0.6486], ["O", 0.0318, 0.9671, 0.5064], ["Ga", 0.2649, 0.2759, 0.6339], ["O", 0.3764, 0.3791, 0.4704], ["O", 0.1451, 0.3537, 0.5999], ["Ga", 0.3687, 0.4253, 0.5258], ["Ga", 0.1775, 0.7294, 0.6552], ["O", 0.5878, 0.1218, 0.6885], ["O", 0.4648, 0.7655, 0.8282], ["O", 0.2462, 0.7224, 0.5244], ["O", 0.2093, 0.5633, 0.732], ["O", 0.3117, 0.146, 0.6039], ["O", 0.0909, 0.5926, 0.5766], ["O", 0.6179, 0.9288, 0.5604], ["O", 0.4988, 0.6935, 0.9219], ["O", 0.4577, 0.3638, 0.824], ["O", 0.7545, 0.2773, 0.6854], ["O", 0.4443, 0.8894, 0.4898], ["O", 0.2152, 0.7485, 0.8057], ["O", 0.2009, 0.5246, 0.8731], ["O", 0.4906, 0.0971, 0.5448], ["Al", 0.9891, 0.0446, 0.8344], ["Al", 0.2279, 0.6645, 0.8537], ["Ga", 0.6329, 0.621, 0.9097], ["O", 0.9278, 0.7853, 0.9406], ["O", 0.6712, 0.952, 0.8152], ["Ga", 0.4866, 0.3347, 0.771], ["Ga", 0.1033, 0.3305, 0.5447], ["O", 0.9069, 0.194, 0.6185], ["O", 0.849, 0.3415, 0.9907], ["O", 0.6202, 0.1643, 0.9744], ["O", 0.4877, 0.7366, 0.5704], ["Al", 0.3194, 0.4421, 0.8455], ["O", 0.2114, 0.3592, 0.8169], ["Al", 0.8134, 0.8914, 0.6836], ["O", 0.9611, 0.1818, 0.7227], ["O", 0.8259, 0.0578, 0.5477], ["O", 0.2767, 0.5204, 0.5553], ["Ga", 0.6013, 0.8269, 0.6045]]}, "structure_after_r2scan": {"lattice_angstrom": [[11.81, 0.0, 0.0], [0.0, 11.81, 0.0], [0.0, 0.0, 32.464]], "sites_fractional": [["In", 0.9735, 0.9706, 0.4439], ["In", 0.2526, 0.2559, 0.4551], ["In", 0.9872, 0.4892, 0.4588], ["In", 0.2375, 0.7453, 0.4621], ["In", 0.5136, 0.0025, 0.4552], ["In", 0.7337, 0.2411, 0.4672], ["In", 0.4843, 0.4914, 0.444], ["In", 0.7366, 0.7489, 0.4526], ["P", 0.1149, 0.3679, 0.4101], ["P", 0.375, 0.1215, 0.4123], ["P", 0.1301, 0.8674, 0.4089], ["P", 0.3642, 0.6353, 0.4091], ["P", 0.6283, 0.3651, 0.4114], ["P", 0.8648, 0.1304, 0.4125], ["P", 0.62, 0.8728, 0.4061], ["P", 0.8674, 0.6185, 0.4119], ["In", 0.9949, 0.2446, 0.3644], ["In", 0.2509, 0.9998, 0.3645], ["In", 0.9958, 0.7424, 0.3651], ["In", 0.244, 0.496, 0.3656], ["In", 0.4972, 0.2477, 0.3649], ["In", 0.7502, 0.0008, 0.3642], ["In", 0.4953, 0.7478, 0.3628], ["In", 0.7476, 0.4954, 0.3648], ["P", 0.125, 0.125, 0.3183], ["P", 0.375, 0.375, 0.3183], ["P", 0.125, 0.625, 0.3183], ["P", 0.375, 0.875, 0.3183], ["P", 0.625, 0.125, 0.3183], ["P", 0.875, 0.375, 0.3183], ["P", 0.625, 0.625, 0.3183], ["P", 0.875, 0.875, 0.3183], ["In", 0.0, 0.0, 0.2728], ["In", 0.25, 0.25, 0.2728], ["In", 0.0, 0.5, 0.2728], ["In", 0.25, 0.75, 0.2728], ["In", 0.5, 0.0, 0.2728], ["In", 0.75, 0.25, 0.2728], ["In", 0.5, 0.5, 0.2728], ["In", 0.75, 0.75, 0.2728], ["P", 0.125, 0.375, 0.2274], ["P", 0.375, 0.125, 0.2274], ["P", 0.125, 0.875, 0.2274], ["P", 0.375, 0.625, 0.2274], ["P", 0.625, 0.375, 0.2274], ["P", 0.875, 0.125, 0.2274], ["P", 0.625, 0.875, 0.2274], ["P", 0.875, 0.625, 0.2274], ["In", 0.0, 0.25, 0.1819], ["In", 0.25, 0.0, 0.1819], ["In", 0.0, 0.75, 0.1819], ["In", 0.25, 0.5, 0.1819], ["In", 0.5, 0.25, 0.1819], ["In", 0.75, 0.0, 0.1819], ["In", 0.5, 0.75, 0.1819], ["In", 0.75, 0.5, 0.1819], ["P", 0.125, 0.125, 0.1364], ["P", 0.375, 0.375, 0.1364], ["P", 0.125, 0.625, 0.1364], ["P", 0.375, 0.875, 0.1364], ["P", 0.625, 0.125, 0.1364], ["P", 0.875, 0.375, 0.1364], ["P", 0.625, 0.625, 0.1364], ["P", 0.875, 0.875, 0.1364], ["In", 0.0069, 0.9903, 0.0916], ["In", 0.255, 0.2436, 0.0918], ["In", 0.9927, 0.5105, 0.0922], ["In", 0.2532, 0.7528, 0.0887], ["In", 0.4995, 0.999, 0.0887], ["In", 0.7441, 0.2558, 0.0927], ["In", 0.4991, 0.5042, 0.0908], ["In", 0.7497, 0.7542, 0.0858], ["P", 0.1395, 0.3938, 0.0524], ["P", 0.3602, 0.1098, 0.0427], ["P", 0.1248, 0.8714, 0.0409], ["P", 0.3981, 0.6449, 0.0441], ["P", 0.6233, 0.38, 0.0458], ["P", 0.8745, 0.1228, 0.0531], ["P", 0.6276, 0.8875, 0.0368], ["P", 0.88, 0.6237, 0.0377], ["In", 0.9904, 0.2772, 0.0226], ["In", 0.2501, 0.977, 0.9865], ["In", 0.0323, 0.7238, 0.9908], ["In", 0.2706, 0.5082, 0.0063], ["In", 0.4868, 0.25, 0.0074], ["In", 0.7356, 0.0504, 0.9996], ["In", 0.5123, 0.758, 0.9848], ["In", 0.7558, 0.4857, 0.9959], ["O", 0.834, 0.1002, 0.946], ["Ga", 0.0352, 0.9095, 0.6324], ["O", 0.8317, 0.3745, 0.7503], ["O", 0.6655, 0.4988, 0.5568], ["O", 0.1244, 0.2033, 0.6563], ["O", 0.6547, 0.1215, 0.6035], ["Ga", 0.004, 0.2958, 0.6258], ["O", 0.9595, 0.3816, 0.6694], ["O", 0.0813, 0.9236, 0.8114], ["O", 0.2173, 0.0776, 0.9376], ["Ga", 0.1008, 0.1933, 0.711], ["O", 0.9521, 0.5594, 0.7084], ["O", 0.0349, 0.7049, 0.7642], ["Al", 0.0782, 0.4741, 0.6996], ["Al", 0.2204, 0.9251, 0.7044], ["Ga", 0.3264, 0.9798, 0.6247], ["O", 0.5215, 0.5532, 0.7658], ["Ga", 0.1249, 0.035, 0.5369], ["Ga", 0.1498, 0.2091, 0.9328], ["Ga", 0.7504, 0.008, 0.78], ["O", 0.1337, 0.8352, 0.9439], ["O", 0.1854, 0.7755, 0.7049], ["Al", 0.439, 0.7747, 0.8822], ["Al", 0.2526, 0.7457, 0.9422], ["O", 0.8696, 0.5644, 0.5365], ["Ga", 0.324, 0.7338, 0.5711], ["Ga", 0.435, 0.4119, 0.6538], ["O", 0.8478, 0.1086, 0.8561], ["Ga", 0.8038, 0.4072, 0.5348], ["Al", 0.941, 0.0116, 0.7253], ["O", 0.8716, 0.8043, 0.5663], ["Ga", 0.3679, 0.3546, 0.9363], ["O", 0.2109, 0.3588, 0.9461], ["Ga", 0.1686, 0.0304, 0.7807], ["Al", 0.5884, 0.4988, 0.7198], ["Al", 0.4834, 0.5996, 0.8154], ["O", 0.7312, 0.5043, 0.9308], ["Ga", 0.8836, 0.9066, 0.5264], ["O", 0.5722, 0.5402, 0.8547], ["O", 0.324, 0.8925, 0.575], ["Ga", 0.3476, 0.8007, 0.7873], ["O", 0.3901, 0.2594, 0.6697], ["Al", 0.931, 0.1047, 0.5723], ["Al", 0.9515, 0.5236, 0.5792], ["O", 0.6752, 0.7052, 0.9625], ["O", 0.2867, 0.9285, 0.7622], ["O", 0.6965, 0.2831, 0.5332], ["O", 0.1111, 0.3484, 0.7279], ["Al", 0.8812, 0.2424, 0.9471], ["Al", 0.8454, 0.0224, 0.9007], ["O", 0.5425, 0.4569, 0.618], ["O", 0.3306, 0.0189, 0.685], ["O", 0.7025, 0.5069, 0.6821], ["Ga", 0.9184, 0.6473, 0.6608], ["Ga", 0.8751, 0.2251, 0.7659], ["Ga", 0.6512, 0.0669, 0.5442], ["O", 0.7265, 0.7009, 0.8791], ["O", 0.4277, 0.2132, 0.9419], ["O", 0.0877, 0.4377, 0.5091], ["Ga", 0.4222, 0.133, 0.702], ["O", 0.6505, 0.0873, 0.4856], ["O", 0.3468, 0.6902, 0.7478], ["O", 0.1871, 0.6276, 0.9673], ["O", 0.2189, 0.1722, 0.7509], ["Al", 0.0454, 0.7793, 0.8128], ["O", 0.9352, 0.3755, 0.5722], ["O", 0.6782, 0.6757, 0.6022], ["O", 0.93, 0.9502, 0.6721], ["O", 0.9419, 0.3037, 0.8107], ["Al", 0.639, 0.2067, 0.7226], ["Al", 0.155, 0.5748, 0.5242], ["O", 0.6087, 0.3133, 0.9001], ["O", 0.2954, 0.4159, 0.6323], ["Ga", 0.7505, 0.2244, 0.629], ["O", 0.0339, 0.1725, 0.5409], ["O", 0.3526, 0.8317, 0.9679], ["O", 0.0314, 0.9957, 0.5858], ["Ga", 0.4448, 0.9273, 0.539], ["O", 0.0975, 0.999, 0.7268], ["Ga", 0.8164, 0.4285, 0.8048], ["O", 0.3392, 0.5604, 0.8225], ["O", 0.0211, 0.2185, 0.963], ["Al", 0.5654, 0.1874, 0.9241], ["O", 0.118, 0.5456, 0.6534], ["Al", 0.6903, 0.5173, 0.6209], ["O", 0.2622, 0.0591, 0.518], ["Al", 0.2236, 0.3222, 0.7616], ["O", 0.0214, 0.7519, 0.6392], ["O", 0.7273, 0.3652, 0.6096], ["Ga", 0.7701, 0.7784, 0.9273], ["Ga", 0.0307, 0.8238, 0.9022], ["O", 0.7946, 0.5896, 0.7829], ["Al", 0.5489, 0.3899, 0.8598], ["O", 0.4007, 0.4141, 0.8874], ["O", 0.2946, 0.7328, 0.8893], ["O", 0.4907, 0.173, 0.7508], ["O", 0.2708, 0.6591, 0.6167], ["Ga", 0.5651, 0.6164, 0.5383], ["Al", 0.8532, 0.4579, 0.9032], ["O", 0.0777, 0.7195, 0.8634], ["O", 0.8562, 0.5616, 0.6202], ["O", 0.6942, 0.3444, 0.8281], ["O", 0.1076, 0.6237, 0.4744], ["Ga", 0.8929, 0.6611, 0.7469], ["Al", 0.204, 0.5116, 0.6049], ["O", 0.8593, 0.5125, 0.8524], ["O", 0.4927, 0.9072, 0.8885], ["O", 0.6318, 0.1125, 0.883], ["Al", 0.3611, 0.5427, 0.7372], ["O", 0.4815, 0.9225, 0.6297], ["O", 0.2502, 0.2773, 0.5228], ["Ga", 0.3528, 0.1668, 0.5475], ["O", 0.9736, 0.9594, 0.8833], ["Ga", 0.6207, 0.9605, 0.8673], ["Ga", 0.5929, 0.3576, 0.571], ["Al", 0.1831, 0.6843, 0.749], ["Ga", 0.8182, 0.3967, 0.6943], ["O", 0.5943, 0.3539, 0.7333], ["O", 0.8422, 0.3072, 0.9008], ["O", 0.4751, 0.5288, 0.5074], ["Ga", 0.1087, 0.4377, 0.9111], ["O", 0.6784, 0.6983, 0.5113], ["O", 0.0913, 0.2879, 0.8862], ["O", 0.9085, 0.0386, 0.7828], ["O", 0.833, 0.7359, 0.6984], ["O", 0.41, 0.4123, 0.9861], ["Ga", 0.7375, 0.2316, 0.8657], ["O", 0.7283, 0.16, 0.7639], ["Ga", 0.6003, 0.0168, 0.6417], ["O", 0.8516, 0.376, 0.4817], ["O", 0.4556, 0.5198, 0.694], ["Ga", 0.8178, 0.6612, 0.8355], ["O", 0.7931, 0.9524, 0.7282], ["O", 0.4486, 0.309, 0.557], ["Al", 0.0759, 0.2705, 0.8334], ["O", 0.3481, 0.3924, 0.7494], ["O", 0.9771, 0.4892, 0.9296], ["O", 0.0935, 0.1272, 0.8213], ["O", 0.8952, 0.7827, 0.8189], ["O", 0.694, 0.8897, 0.6453], ["Ga", 0.7827, 0.6857, 0.5553], ["O", 0.7394, 0.9203, 0.9067], ["O", 0.8441, 0.8738, 0.473], ["O", 0.1881, 0.9134, 0.647], ["O", 0.0261, 0.954, 0.5056], ["Ga", 0.2577, 0.2593, 0.6321], ["O", 0.3695, 0.3785, 0.4679], ["O", 0.135, 0.3408, 0.5971], ["Ga", 0.3664, 0.4115, 0.5243], ["Ga", 0.1657, 0.702, 0.6547], ["O", 0.5768, 0.1028, 0.6872], ["O", 0.4551, 0.7489, 0.8261], ["O", 0.2417, 0.7084, 0.525], ["O", 0.1989, 0.546, 0.7299], ["O", 0.3055, 0.1306, 0.6023], ["O", 0.086, 0.5773, 0.5748], ["O", 0.6037, 0.9119, 0.5573], ["O", 0.4924, 0.678, 0.9196], ["O", 0.4482, 0.3496, 0.8217], ["O", 0.7437, 0.2547, 0.6845], ["O", 0.4266, 0.876, 0.4869], ["O", 0.2058, 0.7307, 0.8041], ["O", 0.1907, 0.5079, 0.871], ["O", 0.4822, 0.0815, 0.5394], ["Al", 0.9796, 0.0274, 0.832], ["Al", 0.2184, 0.6482, 0.8525], ["Ga", 0.6259, 0.6051, 0.9078], ["O", 0.9209, 0.7709, 0.9394], ["O", 0.6588, 0.9382, 0.8142], ["Ga", 0.4767, 0.3186, 0.769], ["Ga", 0.0979, 0.316, 0.5418], ["O", 0.8981, 0.18, 0.6168], ["O", 0.8458, 0.3332, 0.988], ["O", 0.6181, 0.1574, 0.9741], ["O", 0.4807, 0.7178, 0.5701], ["Al", 0.3088, 0.4258, 0.8439], ["O", 0.2019, 0.3421, 0.8147], ["Al", 0.7995, 0.8752, 0.6824], ["O", 0.9505, 0.1637, 0.7208], ["O", 0.8176, 0.0437, 0.5461], ["O", 0.2709, 0.5037, 0.5531], ["Ga", 0.5906, 0.8115, 0.6021]]}, "definitions": "The barrier for holes is the channel's valence edge less the insulator's, and that for electrons is the insulator's conduction edge less the channel's. By our own rule, the glass's valence edge passes over one filled level for every 20 anions, which in oxides usually puts it 0.2 to 0.7 eV under the highest, and with nitrogen can put it further. Its conduction edge passes over up to as many empty levels that are spread over fewer than ten atoms.", "run_times": ["r²SCAN and HSE06 on the channel's crystal in our DFT code (8 atoms): 28 s on 16 vCPUs (AMD EPYC).", "melt, quench and vibrations of the glass with PET-MAD, 6 runs (125 atoms): 1,431 to 3,516 s each on 4 vCPUs (AMD EPYC, Intel Xeon).", "r²SCAN relaxation of the glass in our DFT code, 6 runs (125 atoms): 185 to 654 s each on 16 vCPUs (AMD EPYC, Intel Xeon).", "levels of the glass in our DFT code, once with HSE06 and twice with dielectric-dependent PBE0, 6 runs (125 atoms): 289 to 630 s each on 16 vCPUs (AMD EPYC, Intel Xeon).", "melt and quench of the insulator on the channel with PET-MAD, 10 runs (270 atoms): 1,260 to 2,231 s each on 16 vCPUs (AMD EPYC).", "r²SCAN relaxation of the stack in our DFT code, 10 runs (270 atoms): 179 to 487 s each on 16 vCPUs (AMD EPYC, Intel Xeon)."]}